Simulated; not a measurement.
{"formula": "CsHICl", "space_group": "Pm", "property": "orbital make-up of the electronic states", "method": {"name": "r²SCAN+rVV10, with Löwdin's projections of the states", "program": "our DFT code", "known_error": "In our tests on 61 crystals, our DFT code and VASP agreed within 0.05 eV on a centre and 1 point on a share nine times in ten, but another choice of orbitals often changes a share by 10 to 60% of itself, and typically moves a centre by 0.1 eV, or by 0.3 for an early metal's d and 0.7 for a metal's p."}, "notes": ["Our DFT code projects the states on free atoms' orbitals, made orthogonal by Löwdin's method, and our own script averages over energy, so counts and shares are approximate.", "A shell's centre is the mean energy of the middle 80% of its filled states, over all its element's atoms, and its marks are the means around their 10% and 90% points. Its count includes its share of the bonds, so a formally empty shell has one too.", "Energies are from the valence-band top, and states are counted down to −12 eV, or −17 for Cs 5p, I 5p and Cl 3p. A shell may have gaps between its marks, so its centre is a mean and needn't be a level. Weight in a distant band can pull a mark far out, and the centre too.", "The shares of the highest filled and the lowest empty state are means over any states that are degenerate with them. Those within 0.3 eV can differ, since a flatter band nearby can outweigh that state.", "The empty d shell of Cs isn't projected on, so the other atoms' shares take in part of that weight.", "These states are calculated without spin–orbit coupling, which would split Cs 5p and I 5p.", "The remaining notes are on the crystal's structure and ground state.", "The gap of a halide in r²SCAN+rVV10 is typically 25 to 35% too narrow, by our tests.", "With spin–orbit coupling a gap in r²SCAN+rVV10 is usually too narrow, so it needn't be nearer the real one than the gap without."], "caution": "Some of these results are doubtful; see the notes after them.", "structure": {"cell": {"a": 5.959, "b": 4.872, "c": 5.432, "beta": 99.8}, "sites": [["Cs", "1a", 0, 0, 0], ["H", "1b", 0.227, 0.5, 0.6617], ["I", "1b", 0.5014, 0.5, 0.9782], ["Cl", "1b", 0.0204, 0.5, 0.4965]], "relaxed_in": "r²SCAN+rVV10", "starting_structure": "a calculated one from the Alexandria database"}, "values": {"filled_shells": {"Cs 5p": {"electrons_per_atom": 6.0, "centre_eV": -7.21, "lower_mark_eV": -7.3, "upper_mark_eV": -7.0}, "H 1s": {"electrons_per_atom": 0.6, "centre_eV": -5.91, "lower_mark_eV": -8.8, "upper_mark_eV": -3.7}, "I 5p": {"electrons_per_atom": 5.6, "centre_eV": -0.46, "lower_mark_eV": -1.1, "upper_mark_eV": -0.2}, "Cl 3p": {"electrons_per_atom": 5.4, "centre_eV": -3.12, "lower_mark_eV": -5.9, "upper_mark_eV": -2.0}}, "shares_within_0.3_eV_of_the_valence_band_top_percent": {"I 5p": 94, "Cl 3p": 4, "the rest": 2}, "shares_within_0.3_eV_of_the_conduction_band_bottom_percent": {"H 1s": 2, "I 5p": 1, "Cl 3p": 1, "the rest": 97}, "shares_of_the_highest_filled_state_percent": {"I 5p": 99, "the rest": 1}, "shares_of_the_lowest_empty_state_percent": {"H 1s": 1, "the rest": 98}}, "ground_state": {"method": "r²SCAN+rVV10", "program": "our DFT code", "energy_above_hull_meV_per_atom": 49, "magnetic_order": "none"}, "notes_on_the_results": {"notes": ["The highest energy at which Cs 5p holds most of the states is −7.00 eV, and the next band begins 0.95 eV above that.", "The rest of the states lies in shells that aren't named, such as most elements' outer s, or in no orbital, as between the atoms. At the conduction-band bottom it is so large that the named shells are a poor description. Most metals' empty p shells aren't projected on, so their neighbours' counts and shares take in part of that weight."]}, "run_times": {"this_property": ["Our DFT code, r²SCAN+rVV10 single point with density of states (4 atoms, 5×5×5 k-mesh, 1,320-point k-mesh for the density of states): 26 s on 16 vCPUs (Intel Xeon)."]}}